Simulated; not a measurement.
{"formula": "Ge4Se3S", "space_group": "P-1", "property": "point defect", "of": {"defect": "S on Ge's site", "site": ["Ge", "2i", 0.244, 0.8698, 0.3799]}, "method": {"name": "DD-RSH-CAM supercell at one k-point, with the atoms relaxed from where r²SCAN+rVV10 left them after a search in PBEsol, and corrected for its size, with r²SCAN+rVV10's changes of energy in a larger supercell of 144 atoms", "program": "VASP 6.6.1, with our DFT code for the band gap and the permittivities, and pydefect 0.10.1 for the correction", "known_error": "This sort of defect wasn't checked systematically, but donors' levels deeper than 0.1 eV were 0.4 eV from measured ones on average, and anion vacancies' 0.2 eV; those tests had no larger supercell and no relaxation in the hybrid."}, "notes": ["Only the nearest neighbours are listed, so longer bonds may be left out. An element's sites are numbered in the order in which the structure lists them.", "The remaining notes are on the crystal's structure and ground state.", "The gap in r²SCAN+rVV10 is typically 20 to 30% too narrow, by our tests."], "values": {"host_band_gap_eV": 1.45, "stable_charges": [0, -2], "transition_levels": [{"charges": "0/-2", "above_valence_band_eV": 0.68, "below_conduction_band_eV": 0.78}]}, "structure": {"cell": {"a": 5.877, "b": 5.877, "c": 11.481, "alpha": 101.78, "beta": 102.24, "gamma": 100.62}, "sites": [["Ge", "2i", 0.1279, 0.2457, 0.1247], ["Ge", "2i", 0.2415, 0.6162, 0.6207], ["Ge", "2i", 0.244, 0.8698, 0.3799], ["Ge", "2i", 0.3624, 0.255, 0.8678], ["Se", "2i", 0.2074, 0.6968, 0.1511], ["Se", "2i", 0.2975, 0.8065, 0.8499], ["Se", "2i", 0.3034, 0.2988, 0.3547], ["S", "2i", 0.1889, 0.2113, 0.6501]], "relaxed_in": "r²SCAN+rVV10", "starting_structure": "an ordered model of a disordered alloy, made by putting other elements into a structure from the Materials Project or the Crystallography Open Database and relaxing it with the learned potential PET-OMat"}, "ground_state": {"method": "r²SCAN+rVV10", "program": "our DFT code", "energy_above_hull_meV_per_atom": 31, "magnetic_order": "none"}, "notes_on_the_results": {"notes": ["Charges from +2 to −2 were calculated, in a supercell of 64 atoms whose images lie 11.8 Å apart. There, at one mean-value k-point, away from Γ, VASP relaxed 50 defect structures with PBEsol, and then, with r²SCAN+rVV10, the best at each charge that the defect held. A relaxation stops, often at its first step in the second functional, once it is predicted to gain under 4 meV more in the first or 8 meV in the second, and that gain is counted. One that runs out of steps may have up to 50 meV left. The size correction (after Kumagai and Oba) uses a static permittivity of 17 to 22 by axis. Each of three sites of Ge had its own search through the charges. The numbers here are for the site Ge3, on which the defect costs least in r²SCAN+rVV10, to within 0.05 eV, at a charge of 0. Of the four sites that Ge has, only three were calculated.", "VASP then relaxed the perfect cell and five of the defect's structures in DD-RSH-CAM, on the same lattice but without dispersion forces. The perfect cell's atoms moved by up to 0.03 Å, which gained 0.08 eV, and the defect's structures were given the same moves beforehand. The valence-band top is the perfect cell's highest level, moved by r²SCAN's step from its k-point to the true top. The gap of 1.45 eV is DD-RSH-CAM's by our DFT code on r²SCAN's structure, plus the 0.04 eV by which relaxing widened it at the cell's k-point. DD-RSH-CAM's share of exact exchange falls from 100% at short range to 8% at long range, which is the inverse of the crystal's electronic permittivity, and is half way between at 0.4 Å.", "With r²SCAN+rVV10, VASP also relaxed the states that are stable or nearly so in a larger supercell, of 144 atoms whose images lie 15.6 Å apart, and corrected them likewise. That changed their energies by −0.04 eV at 0, −0.06 eV at −1 and −0.01 eV at −2. DD-RSH-CAM wasn't run in that cell, and its energies at those charges are given the same changes.", "As the Fermi level rises through the gap, the defect's charge goes from 0 to −2. (0/−2) lies 0.68 eV above the valence-band top and 0.78 eV below the conduction-band bottom. It takes more than one electron at once (negative U), and there the charge −1 lies 0.33 eV higher. No positive state was found to be stable in the gap (though the crossing (+1/0) lies only 0.38 eV inside the valence band).", "Counting from the valence-band top, the study from r²SCAN+rVV10's energies, in HSE06's gap of 1.5 eV, has (0/−2) at 0.61 eV. That puts (0/−2) 0.84 eV below HSE06's conduction-band bottom.", "At a charge of 0, it has 2 Se at 2.21 Å, where Ge had 1 S at 2.42 Å and 2 Se at 2.55 Å, and lies 0.6 Å off the site. At a charge of −2, it has 1 S at 2.00 Å and 1 Ge at 2.33 Å, where Ge had 1 S at 2.42 Å and 2 Se at 2.55 Å, and lies 1.8 Å off the site, and one S atom has moved 0.9 Å away from the defect's site.", "At a charge of +2 it can rearrange, but the best such structure that was found misses being stable by 0.40 eV where it comes nearest: it has 1 S at 2.01 Å and 2 Se at 2.25 to 2.36 Å, where Ge had 1 S at 2.42 Å and 2 Se at 2.55 Å, and lies 0.6 Å off the site.", "The defect's own relaxation in DD-RSH-CAM gained 0.04 eV at +2, 0.02 eV at +1, 0.03 eV at 0, 0.03 eV at −1 and 0.03 eV at −2.", "The following capture's numbers are only for information, and aren't settled, since one of its two states isn't counted as stable. At a charge of −1 the defect can capture a hole from the valence-band top, which frees 1.01 eV. Its luminescence isn't settled, since with the atoms held the charge of 0 didn't stay on the defect, so these numbers are only for information. The atoms then rearrange, by 19.2 amu^½ Å in mass-weighted distance, and give 0.99 eV to phonons, so the emission peaks at 0.02 eV. Of that relaxation, 0.03 eV is the correction for the cell's size, mostly for the ions' polarisation beyond it. The motion and its forces are only those within the cell. An atom moves by 1.5 Å or more, so that distance is too long if a like site lies nearer. By the forces that set off that motion, the phonons' mean energy is 4 meV, and so the Huang–Rhys factor is 251. That makes the band 0.15 eV wide at half its height in the cold, and 0.53 eV at 300 K. The two states' parabolas cross 0.00 eV up, which is the classical barrier to capture without light. Any error in DD-RSH-CAM's gap passes into these energies. This capture is at the level (0/−1), 1.01 eV above the valence-band top and 0.44 eV below the conduction-band bottom. That isn't among the levels above, since the state at a charge of −1 misses being stable by 0.33 eV where it comes nearest. In that state, with one unpaired electron and 38% of the atoms' spin on two S, one Ge and two Se, it has 1 S at 1.98 Å and 1 Ge at 2.36 Å, where Ge had 1 S at 2.42 Å and 2 Se at 2.55 Å, and lies 1.8 Å off the site, and one S atom has moved 0.8 Å away from the defect's site.", "The levels on the other sites are only for information, and are from r²SCAN+rVV10's energies in the first supercell, counted from HSE06's valence-band top. On Ge2 it costs 0.13 eV more in mid-gap, and has (0/−1) at 0.53 eV; (−1/−2) at 0.67 eV. On Ge1 it costs 0.36 eV more in mid-gap, and has no level in the gap."]}, "run_times": {"this_property": ["Our DFT code, r²SCAN DFPT permittivity and Born charges with their ground state (16 atoms, 84 k-points, 216-point k-mesh for the density and further k-points of its own for the field's response): 14 s on one H100 GPU.", "Our DFT code, RPA@r²SCAN dielectric matrix at one q-point with its ground state (16 atoms, 2 k-points, 1,537 empty bands, 150 eV screening cutoff): 32 s on 16 vCPUs (AMD EPYC).", "Our DFT code, DD-RSH-CAM single point (16 atoms, 60 k-points): 3.9 min on 32 vCPUs (AMD EPYC).", "Our DFT code, DD-RSH-CAM's screened stand-in single point with band energies (16 atoms, 60 k-points, bands at 9 k-points): 11 min on 32 vCPUs (Intel Xeon).", "Our DFT code, r²SCAN single point (16 atoms, 32 k-points): 13 s on 4 vCPUs (AMD EPYC).", "Our DFT code, r²SCAN single point (16 atoms, 140 k-points): 18 s on 16 vCPUs (AMD EPYC).", "Our DFT code, r²SCAN single point with band energies, 3 runs (16 atoms): from 8 s (60 k-points, bands at 4 k-points) to 20 s (32 k-points, bands at 133 k-points) on 16 vCPUs (AMD EPYC), summing to 41 s.", "Our DFT code, r²SCAN single point with band energies (16 atoms, 32 k-points, bands at 15 k-points): 17 s on 4 vCPUs (AMD EPYC).", "Our DFT code, HSE06 single point with band energies (16 atoms, 60 k-points, bands at 9 k-points): 6.8 min on 32 vCPUs (AMD EPYC).", "Our DFT code, r²SCAN DFPT Γ-point phonons, permittivity and Born charges with their ground state (16 atoms, 84 k-points, 216-point k-mesh for the density and further k-points of its own for the field's response): 7.6 min on 16 vCPUs (AMD EPYC).", "pydefect, finite-size charge corrections, 48 runs: 2 to 3 s each on 4 vCPUs (AMD EPYC), summing to 2.1 min.", "Its runs, timed or not, include those on the perfect crystal, and the semilocal search for the defect's structures."]}}